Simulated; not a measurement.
{"formula": "Sc6NbO12", "space_group": "R-3", "property": "magnetic moments under pressure", "method": {"name": "r²SCAN, from cells of slightly less and more volume with the shape and atoms relaxed, at 0 K", "program": "dft", "known_error": "In our tests of r²SCAN on three strongly magnetic metals, the net moment's fall with pressure was within 12% of the measured one in two of them, but three times too small in YFe₂, and in 29 crystals whose d ln m/d ln V was 1 or more, another meta-GGA found no magnetic order in half, and typically differed by a factor of two in the rest."}, "notes": ["The remaining notes are on the crystal's structure and ground state.", "Without a U, r²SCAN can turn an insulating oxide or halide with moments into a metal.", "r²SCAN can give a metal moments that are too large, or that the real one lacks, and can choose the wrong order."], "caution": "Some of these results are doubtful; see the notes after them.", "values": {"log_moment_slope_with_log_volume": null, "hydrostatic_bulk_modulus_GPa": 156}, "structure": {"cell": {"a": 9.28, "c": 8.731}, "sites": [["Sc", "18f", 0.0352, 0.2516, 0.642], ["Nb", "3a", 0, 0, 0], ["O", "18f", 0.0263, 0.1935, 0.8803], ["O", "18f", 0.026, 0.2146, 0.394]], "relaxed_in": "r²SCAN", "starting_structure": "a calculated one from the Alexandria database"}, "ground_state": {"method": "r²SCAN", "program": "dft", "energy_above_hull_meV_per_atom": 72, "magnetic_order": "ferromagnetic", "kind_of_order_is_decided_in_this_method": false}, "notes_on_the_results": {"notes": ["With 2% less and more volume (steps of 0.02 in ln V), and the shape and atoms relaxed, in the same magnetic order, the pressure changes by +3.22 and −3.04 GPa, which is a bulk modulus of 156 GPa. Each 1% of volume changes a by 0.35% and c by 0.29%.", "The integral of the spin density's size, which is 0.07 μB per atom, changes by −2.14% when squeezed and by +0.50% when stretched. Those make no single slope, as where the spin state changes. The squeezed side alone gives a d ln m/d ln V of 1.07 and the stretched side 0.25, and neither counts as a result.", "Its elastic constants didn't settle whether the structure is mechanically stable, and these results are for it with its symmetry kept.", "The remaining notes are on the crystal's structure and ground state.", "The magnetic order is undecided, since no order with opposed spins was tried.", "The ground state's Fermi level lies about 0.2 eV below a gap of about 4.0 eV, with 1 hole between them for every 19 atoms."]}, "run_times": {"this_property": ["r²SCAN relaxation in a fixed cell, 5 runs (19 atoms, 8×8×8 k-mesh, spin-polarised): from 44 s (3 steps) to 66 s (5 steps) on 16 vCPUs (AMD EPYC), summing to 4.6 min."]}}